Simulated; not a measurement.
{"material": "amorphous Si₀.₇Hf₀.₃O₂ on 4H-SiC", "family": "amorphous insulators on GaN and silicon carbide", "design": {"channel": "4H-SiC", "host": "Si", "guest": "Hf", "share": 0.3, "nitrogen": 0}, "what": "band alignment of amorphous Si₀.₇Hf₀.₃O₂ on 4H-SiC(0001)", "method": "The line-up is the mean of 10 stacks in r²SCAN, and the insulator's edges are the median of 6 vibrating cells in dielectric-dependent PBE0. All were quenched with the learned potential PET-MAD. The channel's edges are HSE06's, with spin–orbit coupling. The code is our DFT code, but for the channel's lattice and spin–orbit shift and the permittivity, which are VASP's. The interfaces are abrupt, with no interlayer. A stack has a gap if r²SCAN gives it over 0.3 eV at its one k-point. The others are averaged in, and the barriers are unsound if they are the majority. The optical permittivity is from r²SCAN in VASP.", "check_against_measurements": {"summary": "Barriers for holes were compared with 18 photoemission values from three groups, mostly of simple oxides on GaN. A change of insulator within one group's values was 0.63 eV off, against 1.03 eV for predicting no change, but among the metal oxides alone it was hardly better than predicting no change. Barriers for electrons failed the same check (1.6 eV off, no better than no change), and oxynitrides, the interface's own dipole and the other properties are unchecked.", "properties": {"barrier for holes": {"bar": "missed, with an error in a change of 0.63 eV, where 0.5 was allowed and predicting no change gives 1.03", "least_change_taken_as_resolved": "0.65 eV"}}, "failed": {"barrier for electrons": "an error in a change of 1.63 eV, against a bar of 0.50 and 1.60 for predicting no change"}}, "known_limit": "Against 12 measured cases on GaN and SiC, ten of this method's conduction edges were within about 0.8 eV, as often high as low. MgO's was about 3 eV too low, and that of an oxide of Al and Ti 1.5 eV too high. So a change in the barrier for electrons between insulators was no better than predicting none.", "caveats": ["By our own rule, a cell is partly crystallised if its cations' strongest Bragg peak is over half a perfect crystal's. Glassy ones have 0.15 to 0.4 of it, and some lie between.", "The hybrid's gaps of these glasses can miss those of real films by about 2 eV either way. Silica's is 9.9 eV against a measured 8.9 (Afanas'ev and Stesmans, 2000), and MgO's barriers on GaN are 2.3 eV for holes and 0.1 for electrons, against a measured 1.2 and 2.8 (Supardan and colleagues, 2019)."], "against_photoemission": "This very pair wasn't compared. In the check's SiO₂ on 4H-SiC, the insulator's conduction edge over the channel's valence edge is 0.13 eV above one group's measured value, and the barrier for holes is 0.88 eV above one group's measured value. This design may miss by another amount.", "percent_of_stacks_with_a_gap": 100.0, "channel_gap_ev": 3.137, "values": {"electron_barrier_ev": 2.139, "hole_barrier_ev": 3.17, "insulator_gap_ev": 8.446, "density_g_cm3": 3.711, "optical_permittivity": 2.463}, "standard_errors_of_sampling": {"electron_barrier_ev": 0.205, "hole_barrier_ev": 0.202, "insulator_gap_ev": 0.144, "density_g_cm3": 0.089, "optical_permittivity": 0.04}, "partly_crystallised_but_counted_with_the_rest": {"stacks": "0 of 10", "cells_of_the_glass": "0 of 6"}, "definitions": "The barrier for holes is the channel's valence edge less the insulator's, and that for electrons is the insulator's conduction edge less the channel's. By our own rule, the glass's valence edge passes over one filled level for every 20 anions, which in oxides usually puts it 0.2 to 0.7 eV under the highest, and with nitrogen can put it further. Its conduction edge passes over up to as many empty levels that are spread over fewer than ten atoms.", "run_times": ["r²SCAN and HSE06 on the channel's crystal in our DFT code (8 atoms): 8 s on 16 vCPUs (Intel Xeon).", "melt, quench and vibrations of the glass with PET-MAD, 6 runs (111 atoms): 2,100 to 2,562 s each on 4 vCPUs (AMD EPYC).", "r²SCAN relaxation of the glass in our DFT code, 6 runs (111 atoms): 136 to 384 s each on 16 vCPUs (AMD EPYC, Intel Xeon).", "levels of the glass in our DFT code, once with HSE06 and twice with dielectric-dependent PBE0, 6 runs (111 atoms): 381 to 595 s each on 16 vCPUs (AMD EPYC, Intel Xeon).", "melt and quench of the insulator on the channel with PET-MAD, 10 runs (282 atoms): 1,130 to 2,326 s each on 16 vCPUs (AMD EPYC).", "r²SCAN relaxation of the stack in our DFT code, 10 runs (378 atoms): 210 to 433 s each on 16 vCPUs (AMD EPYC, Intel Xeon)."]}